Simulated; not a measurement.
{"formula": "Sr0.5Ba0.5Bi2Ta2O9", "space_group": "I4/mmm", "property": "random alloy", "of": {"alloy": "Sr1-xBaxBi2Ta2O9", "x": 0.5}, "method": {"name": "r²SCAN on a special quasirandom cell of 112 atoms, at 0 K and without the entropy of mixing; the gap is HSE06's without spin–orbit coupling, self-consistent on one k-point, plus what a dense mesh adds in the end members, and with degenerate band edges averaged", "program": "The DFT code, and icet 4.0 for the arrangement", "known_error": "In our tests on 25 oxides of early transition metals to which it gave 2 to 4 eV, HSE06 missed the measured gap, mostly an edge of absorption, by 0.4 eV on average, and was usually too wide."}, "notes": ["The gap with spin–orbit coupling is HSE06's, less the 0.38 eV that the coupling takes from the end members' gaps in r²SCAN, in proportion.", "In our tests two codes' mixing energies differed by up to 1.3 meV per atom, which here would be 0.07 eV in the interaction parameter.", "The cell holds only 4 Sr atoms, so it is a rough stand-in for a random alloy.", "The distances are means over each shared site's 12 nearest atoms in the structure that is given, and leave out any bond that the cell has formed since.", "Coordinates of k are in the reciprocal axes of the conventional cell."], "caution": "Some of these results are doubtful; see the notes after them.", "structure": {"cell": {"a": 3.95, "c": 25.196}, "sites": [[{"Sr": 0.5, "Ba": 0.5}, "2a", 0, 0, 0], ["Bi", "4e", 0, 0, 0.2004], ["Ta", "4e", 0, 0, 0.4154], ["O", "2b", 0, 0, 0.5], ["O", "4d", 0, 0.5, 0.25], ["O", "4e", 0, 0, 0.3418], ["O", "8g", 0, 0.5, 0.0773]], "relaxed_in": "r²SCAN", "starting_structure": "one between the relaxed SrBi2Ta2O9 and BaBi2Ta2O9, both begun in the structure of SrBi2Ta2O9, which is a calculated one from the Materials Project"}, "values": {"band_gap_eV": 3.71, "band_gap_with_spin_orbit_eV": 3.33, "gap_type": "indirect", "valence_top_at": "zone-boundary point k = (0.5, 0, 0.5)", "conduction_bottom_at": "Γ", "least_direct_gap_eV": 3.88, "gaps_to_the_conduction_edge_at_other_points_eV": {"zone-boundary point k = (0, 0, 1)": 3.74}, "bowing_at_this_x_eV": null, "end_members_gaps_in_this_structure_eV": {"SrBi2Ta2O9": 3.59, "BaBi2Ta2O9": 3.53}, "mixing_energy_meV_per_atom": -16.7, "interaction_parameter_eV_per_shared_site": -0.935, "formation_energy_eV_per_atom": -2.585, "density_g_per_cm3": 8.75, "volume_Å3_per_atom": 14.04, "volume_above_vegards_law_percent": 3.5, "mean_lengths_of_the_given_structures_bonds_Å": {"Sr–O": 2.76, "Ba–O": 2.8}}, "ground_state": {"method": "r²SCAN", "program": "dft", "energy_above_hull_meV_per_atom": 3}, "notes_on_the_results": {"notes": ["The cell didn't keep the structure that is given, since the atoms of one kind of site moved 0.47 Å together, so its values are those of a distorted form.", "The bowing has no value, since the cell left the end members' symmetry. Taken as they stand, the gaps would give −0.27 eV.", "That figure is of the gap from zone-boundary point k = (0.5, 0, 0.5) to Γ, which is 3.60 eV in SrBi2Ta2O9 and 3.68 in BaBi2Ta2O9.", "By a learned potential, SrBi2Ta2O9 would distort in this structure and gain 20 meV per atom. Its energy and volume leave that out, while the alloy's cell was free to distort, so the mixing energy may be too low, and the departure from Vegard's law may be the distortion's.", "By a learned potential, BaBi2Ta2O9 would distort in this structure and gain 16 meV per atom. Its energy and volume leave that out, while the alloy's cell was free to distort, so the mixing energy may be too low, and the departure from Vegard's law may be the distortion's.", "Among measured and predicted phases the hull is of BaBi2Ta2O9 (Cmc2_1) and SrBi2Ta2O9 (Cmc2_1), and lies 20 meV per atom below the end members in this structure, from which the mixing energy is taken.", "The structure is the supercell's average, in SrBi2Ta2O9's symmetry, and the atoms lie up to 0.51 Å from its sites. A learned potential took the relaxation's first steps, and DFT finished it.", "The formation energy is relative to bcc Ba, fcc Sr (ferromagnetic in r²SCAN, unlike the real metal; the moments lower that metal by about 8 meV per Sr atom), rhombohedral Bi, bcc Ta and O₂ molecules."]}, "run_times": {"this_property": ["r²SCAN single point, 2 runs (14 atoms, 49 k-points): 9 s (spin-polarised) and 9 s on 4 vCPUs (Intel Xeon).", "r²SCAN relaxation, 2 runs (14 atoms): 13 s (200 k-points, 2 steps) and 22 s (49 k-points, 8 steps) on 4 vCPUs (Intel Xeon).", "r²SCAN single point with band energies (14 atoms, 49 k-points, bands at 48 k-points): 3 s on one H100 GPU.", "r²SCAN single point with band energies (14 atoms, 49 k-points, bands at 10 k-points): 7 s on 4 vCPUs (Intel Xeon Platinum 8488C).", "r²SCAN+SOC single point with band energies (14 atoms, 49 k-points, bands at 8 k-points): 17 s on 4 vCPUs (Intel Xeon 6975P-C).", "r²SCAN+SOC single point with band energies (14 atoms, 49 k-points, with a search for the band edges over many further k-points): 3 s on one H100 GPU.", "The learned potential PET-MAD, first guess at the structure, which DFT may not use (14 atoms): 17 s on 4 vCPUs (AMD EPYC).", "r²SCAN single point, 3 runs (14 atoms): from 6 s (49 k-points, spin-polarised) to 10 s (64 k-points) on 4 vCPUs (AMD EPYC), summing to 26 s.", "r²SCAN relaxation (14 atoms, 49 k-points, 8 steps): 10 s on 4 vCPUs (AMD EPYC).", "r²SCAN relaxation, 2 runs: 7 s (14 atoms, 200 k-points, 2 steps) and 81 s (112 atoms, 2×2×2 k-mesh, 6 steps) on 16 vCPUs (AMD EPYC).", "r²SCAN single point with band energies, 4 runs (14 atoms): from 5 s (49 k-points, bands at 11 k-points) to 10 s (49 k-points, bands at 44 k-points) on 4 vCPUs (AMD EPYC), summing to 27 s.", "r²SCAN single point with band energies (112 atoms, 1 k-point, bands at 6 k-points): 28 s on 16 vCPUs (AMD EPYC).", "The learned potential PET-MAD, relaxations of the shaken end members, with the choice of their supercell (112 atoms): 4.9 min on 4 vCPUs (AMD EPYC).", "HSE06 single point with band energies, 4 runs (14 atoms, bands at 4 k-points): from 12 s (49 k-points) to 17 s (8 k-points) on 16 vCPUs (AMD EPYC), summing to 60 s.", "icet and the learned potential PET-MAD, search for a special quasirandom structure, and its relaxation to start DFT from (112 atoms): 2.7 min on 4 vCPUs (AMD EPYC).", "r²SCAN+SOC single point with band energies, 2 runs (14 atoms, 8 k-points, bands at 4 k-points): 16 s each on 4 vCPUs (AMD EPYC).", "HSE06 single point with unfolded bands (112 atoms, 1 k-point, bands at 4 k-points): 44 min on 16 vCPUs (AMD EPYC).", "Together these used 13 vCPU-hours and 6 s of an H100.", "Of these, the runs added for a random alloy's supercell (methods run: r²SCAN, a learned potential, HSE06, r²SCAN+SOC) used 13 vCPU-hours and 3 s of an H100.", "A calculation may also rest on runs that weren't added for it.", "Its runs, timed or not, include those on its pure end members."]}}